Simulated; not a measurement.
{"formula": "LaPd3Au9", "space_group": "C2/m", "property": "relaxed structure and formation energy", "method": {"name": "r²SCAN", "program": "dft", "known_error": "On alloys and other crystals with few anions or none in our tests, it missed measured formation enthalpies by 0.05 eV per atom and volumes by 1.5% on average. Its competing phases and elements may have used any of our builds. Put on one zero, their energies agreed within 0.13 meV per atom in nine of ten, but about one magnetic run in fifty ended in another state."}, "notes": ["A learned potential took the relaxation's first steps, and DFT finished it. No distortion of lower symmetry was looked for, except any that an order of spins or orbitals brings, so the crystal may be unstable against one.", "The values with spin–orbit coupling rest on a further run, with no atom moved. All the others leave it out.", "The hull is built from a list of measured and predicted phases of these elements, in the same method. Most of those were relaxed by a learned potential and then loosely by DFT, which in a few left the potential's cell as it was.", "In our tests the cohesive energies of 22 transition metals missed by 0.4 eV per atom on average, and a compound carries its elements' errors in proportion.", "The states at the Fermi level are averaged over about 0.1 eV.", "A label such as Pd1 counts that element's sites, in the structure's order.", "The formation energy is relative to double hcp La, fcc Pd (ferromagnetic in r²SCAN, unlike the real metal; the moments lower that metal by about 10 meV per Pd atom) and fcc Au.", "Our list of phases has no other structure of this formula, so none was compared."], "values": {"formation_energy_eV_per_atom": -0.331, "energy_above_hull_meV_per_atom": 19, "cohesive_energy_eV_per_atom": 3.95, "band_gap_eV": 0.0, "states_at_fermi_level_per_eV_per_atom": 0.3, "unenhanced_sommerfeld_coefficient_mJ_per_K2_per_mol_of_atoms": 0.72, "density_g_per_cm3": 15.3, "volume_Å3_per_atom": 18.63, "magnetic_order": "none", "formation_energy_with_spin_orbit_eV_per_atom": -0.331, "band_gap_with_spin_orbit_eV": 0.0, "states_at_fermi_level_with_spin_orbit_per_eV_per_atom": 0.3, "dimensions_of_bonding": 3, "is_polar": false, "nearest_neighbours_Å": {"Pd–Au": 2.7, "Au–Au": 2.73, "La–Au": 3.17}, "neighbours": {"La": "14 Au at 3.17 to 3.60 Å and 6 Pd at 3.55 Å", "Pd1": "10 Au (4 at 2.76, 4 at 2.81 and 2 at 2.83 Å) and 2 La at 3.55 Å [icosahedron]", "Pd2": "8 Au at 2.70 to 2.84 Å, 2 Pd at 2.83 Å and 2 La at 3.55 Å [icosahedron]", "Au1": "8 Au (4 at 2.73 and 4 at 2.91 Å), 2 Pd at 2.83 Å and 2 La at 3.60 Å [icosahedron]", "Au2": "3 Pd (1 at 2.70, 1 at 2.73 and 1 at 2.76 Å), 7 Au at 2.73 to 3.12 Å and 2 La at 3.44 and 3.49 Å", "Au3": "3 Pd (1 at 2.80, 1 at 2.81 and 1 at 2.84 Å), 9 Au at 2.91 to 3.47 Å and 1 La at 3.17 Å"}, "lowest_mixture_of_other_formulas": [{"formula": "LaPd2Au3", "space_group": "Imm2", "share_of_atoms": 0.462, "formation_energy_eV_per_atom": -0.694, "structure_is_by_analogy": true}, {"formula": "PdAu5", "space_group": "Cmmm", "share_of_atoms": 0.308, "formation_energy_eV_per_atom": -0.064, "structure_is_from": "Alexandria"}, {"formula": "PdAu8", "space_group": "I4/mmm", "share_of_atoms": 0.231, "formation_energy_eV_per_atom": -0.044, "structure_is_from": "OQMD"}], "energy_above_that_mixture_meV_per_atom": 19}, "structure": {"cell": {"a": 5.658, "b": 13.028, "c": 7.104, "beta": 112.37}, "sites": [["La", "2a", 0, 0, 0], ["Pd", "2c", 0, 0, 0.5], ["Pd", "4e", 0.25, 0.25, 0], ["Au", "2d", 0, 0.5, 0.5], ["Au", "8j", 0.1087, 0.3909, 0.2155], ["Au", "8j", 0.1556, 0.1729, 0.3389]], "relaxed_in": "r²SCAN", "before_relaxation": {"source": "a calculated one from the Alexandria database", "space_group": "C2/m", "cell": {"a": 5.663, "b": 13.194, "c": 7.19, "beta": 112.31}, "sites": [["La", "2a", 0, 0, 0], ["Pd", "2c", 0, 0, 0.5], ["Pd", "4e", 0.25, 0.25, 0], ["Au", "2d", 0, 0.5, 0.5], ["Au", "8j", 0.1088, 0.391, 0.2152], ["Au", "8j", 0.1571, 0.1728, 0.3387]]}}, "notes_on_the_results": {"notes": ["The relaxed crystal is itself among the listed phases, one from Alexandria.", "No lower state came from starting with parallel or opposed spins."]}, "run_times": {"relaxation_and_ground_state": ["The learned potential PET-MAD, first guess at the structure, which DFT may not use (13 atoms): 11 s on 4 vCPUs (AMD EPYC).", "r²SCAN single point, 2 runs (13 atoms): 38 s (48 k-points, spin-polarised) and 38 s (160 k-points, light settings) on 4 vCPUs (Intel Xeon).", "r²SCAN single point, 10 runs: from 11 s (13 atoms, 160 k-points, spin-polarised, light settings) to 2.7 min (26 atoms, 96 k-points, spin-polarised, light settings) on 16 vCPUs (Intel Xeon), summing to 7.3 min.", "r²SCAN relaxation (13 atoms, 192 k-points, 5 steps): 38 s on 16 vCPUs (Intel Xeon).", "r²SCAN single point with band energies (13 atoms, 240 k-points, bands at 294 k-points): 54 s on 16 vCPUs (Intel Xeon).", "r²SCAN single point with density of states (13 atoms, 80 k-points, 640-point k-mesh for the density of states): 32 s on 16 vCPUs (Intel Xeon).", "r²SCAN+SOC single point with density of states (13 atoms, 80 k-points, 640-point k-mesh for the density of states): 66 s on 16 vCPUs (Intel Xeon).", "Together these used 2.9 vCPU-hours."]}}